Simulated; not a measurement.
{"formula": "SrMg3TiN4", "space_group": "Cm", "property": "lattice thermal conductivity", "of": {"temperature_K": 600}, "method": {"name": "the phonons' Boltzmann equation with three-phonon, four-phonon and isotope scattering, and wave-like tunnelling between branches, on forces from r²SCAN", "program": "The DFT code, phono3py 4.13 and FourPhonon 1.3, with our own scripts for the force constants", "known_error": "In our test of r²SCAN near 300 K on 44 crystals that are bonded in three dimensions, it lay typically 13% above single crystals' measured values and 50% above polycrystals', and one in ten was off by a factor of 2."}, "notes": ["The crystal is taken as perfectly ordered, and any mixing of its elements on one kind of site, as in a solid solution, would usually lower the conductivity, and greatly if their masses differ widely.", "The conductivity is a mean over directions, for the perfect lattice as it is at 0 K, whether or not that survives to this temperature.", "The force constants were fitted to the forces in 158 randomly displaced supercells, with Born charges found by perturbation theory with r²SCAN.", "The strongest bonds set the cubic forces' share, which says little of a loosely held atom.", "The carriers' medians are weighted by the heat that each mode carries, and that of the free path needn't be the product of the other two. These medians follow whichever modes still carry the heat, so more scattering can raise them.", "Branches are counted from the lowest at each wavevector.", "The phonons' mesh has 1,050 wavevectors, and a listed mode's share of the heat is that of all its equivalent wavevectors together. The modes nearest Γ also stand for the longer waves that the mesh misses, so their shares, and those of the lowest frequencies, depend on the mesh.", "Tunnelling between branches is in the conductivity, and is left out of the shares of the heat and of the medians.", "Wavevectors q are in the reciprocal axes of the conventional cell.", "The remaining notes are on the crystal's structure and ground state.", "The gap in r²SCAN is typically 20 to 30% too narrow, by our tests."], "structure": {"cell": {"a": 11.71, "b": 3.438, "c": 8.337, "beta": 134.07}, "sites": [["Sr", "2a", 0, 0, 0], ["Mg", "2a", 0.1741, 0, 0.8271], ["Mg", "2a", 0.366, 0, 0.5538], ["Mg", "2a", 0.8147, 0, 0.1869], ["Ti", "2a", 0.6309, 0, 0.4469], ["N", "2a", 0.2095, 0, 0.6151], ["N", "2a", 0.4136, 0, 0.1782], ["N", "2a", 0.5907, 0, 0.8559], ["N", "2a", 0.7439, 0, 0.3594]], "relaxed_in": "r²SCAN", "starting_structure": "a calculated one, made by putting other elements into a structure from the Materials Project or the Crystallography Open Database and relaxing it with the learned potential PET-OMat"}, "values": {"conductivity_W_per_m_K": 4.4, "conductivity_by_axis_W_per_m_K": {"a": 3.8, "b": 6.0, "c": 3.5}, "principal_conductivities_W_per_m_K": [3.3, 3.9, 6.0], "isotopically_pure_conductivity_W_per_m_K": 4.5, "conductivity_in_100_nm_grains_W_per_m_K": 3.6, "conductivity_by_axis_within_one_100_nm_grain_W_per_m_K": {"a": 2.9, "b": 5.2, "c": 2.6}, "frequency_below_which_heat_is_carried_in_100_nm_grains_cm-1": {"50%": 141, "90%": 385}, "percent_of_heat_by_the_lowest_three_branches_in_100_nm_grains": 46, "lattice_thermal_diffusivity_mm2_per_s": 1.5, "isochoric_heat_capacity_MJ_per_m3_K": 2.85, "heat_carriers": {"median_free_path_nm": 6.5, "median_speed_km_per_s": 3.2, "median_lifetime_ps": 2.4, "percent_of_heat_capacity_that_carries_half_the_heat": 2.0}, "frequency_below_which_heat_is_carried_cm-1": {"50%": 97, "90%": 356}, "percent_of_heat_by_frequency_cm-1": {"0 to 50": 24, "50 to 100": 27, "100 to 150": 11, "150 to 200": 9, "200 to 250": 9, "250 to 300": 5, "300 to 350": 5, "350 to 400": 3, "400 to 450": 2, "450 to 500": 1, "over 500": 4}, "percent_of_heat_by_branch": {"1": 19, "2": 20, "3": 17, "4": 6, "5": 6, "6": 5, "7 to 27": 27}, "modes_that_carry_the_most_heat": [{"branch": 1, "at": "q = (1/5, 0, −1/7)", "equivalent_wavevectors": 2, "frequency_cm-1": 27, "speed_km_per_s": 4.5, "lifetime_ps": 61, "percent_of_heat": 3.4}, {"branch": 3, "at": "q = (1/5, 0, −1/7)", "equivalent_wavevectors": 2, "frequency_cm-1": 46, "speed_km_per_s": 7.2, "lifetime_ps": 18, "percent_of_heat": 2.6}, {"branch": 3, "at": "q = (0, 1/15, 0)", "equivalent_wavevectors": 2, "frequency_cm-1": 50, "speed_km_per_s": 6.8, "lifetime_ps": 15, "percent_of_heat": 2.1}, {"branch": 1, "at": "q = (1/5, 1/15, −1/7)", "equivalent_wavevectors": 4, "frequency_cm-1": 34, "speed_km_per_s": 4.1, "lifetime_ps": 21, "percent_of_heat": 1.8}, {"branch": 1, "at": "q = (0, 1/15, 0)", "equivalent_wavevectors": 2, "frequency_cm-1": 21, "speed_km_per_s": 4.2, "lifetime_ps": 33, "percent_of_heat": 1.8}, {"branch": 2, "at": "q = (1/5, 1/15, −1/7)", "equivalent_wavevectors": 4, "frequency_cm-1": 38, "speed_km_per_s": 3.9, "lifetime_ps": 22, "percent_of_heat": 1.7}, {"branch": 3, "at": "q = (1/5, 0, 0)", "equivalent_wavevectors": 2, "frequency_cm-1": 60, "speed_km_per_s": 6.9, "lifetime_ps": 10.0, "percent_of_heat": 1.6}, {"branch": 1, "at": "q = (0, 1/15, 1/7)", "equivalent_wavevectors": 4, "frequency_cm-1": 41, "speed_km_per_s": 4.3, "lifetime_ps": 16, "percent_of_heat": 1.6}], "heat_capacity_weighted_anharmonic_linewidth_percent_of_frequency": 2.6, "cubic_forces_at_classical_thermal_displacements_percent_of_harmonic": 21, "four_phonon_percent_of_heat_carrying_phonons_scattering": 12, "tunnelling_percent_of_conductivity": 10}, "ground_state": {"method": "r²SCAN", "program": "dft", "energy_above_hull_meV_per_atom": 35, "magnetic_order": "none"}, "notes_on_the_results": {"notes": ["The direction of the lowest principal value lies 14° from the normal to a and b.", "The conductivity would be 14% higher without four-phonon scattering, and 2% lower in the relaxation-time approximation.", "Our own correction for the longest sound waves, which phono3py's mesh samples poorly, gives 11% of the conductivity.", "The grains' walls are taken to scatter every phonon. The conductivity in grains includes 0.46 W/(m K) of tunnelling, which was calculated again with the walls' scattering added to the modes' widths. The values by axis within one grain include tunnelling.", "Tunnelling isn't calculated again for the mean values without four-phonon scattering and with one isotope of each element, but is held at 0.46 W/(m K).", "By the fitted force constants, the lowest optical mode at Γ is 89 cm⁻¹, moving the atoms mostly along b, with 67% of its kinetic energy on Sr, 12% on Mg and 11% on N; and the lowest mode of the waves that double the cell, at q = (0, 0, 1/2), is 65 cm⁻¹, moving the atoms mostly along b, with 95% of its kinetic energy on Sr. A mode can be low because its atoms are heavy, so these shares needn't show which atom is held most loosely.", "A separate calculation of its harmonic spectrum, by frozen waves, found no imaginary mode at its own wavevectors.", "The remaining notes are on the crystal's structure and ground state.", "The crystal lies 35 meV per atom above another structure of this formula, one built by analogy with a form of SrMg₃SiN₄, in space group I4_1/a."]}, "run_times": {"this_property": ["Drawing of randomly displaced supercells: 1 s on 4 vCPUs (Intel Xeon).", "r²SCAN single point, 160 runs: from 7 s (27 atoms, 2×2×2 k-mesh) to 27 s (45 atoms, 8 k-points) on 4 vCPUs, summing to 41 min.", "r²SCAN single point, 2 runs (45 atoms, 12 k-points): 9 s each on 16 vCPUs (AMD EPYC).", "r²SCAN DFPT permittivity and Born charges with their ground state (9 atoms, 144 k-points, further k-points of its own for the field's response): 12 s on 16 vCPUs (AMD EPYC).", "phono3py and FourPhonon, phonon Boltzmann transport with three-phonon scattering and randomly sampled four-phonon processes, after a fit of force constants to given forces (9 atoms, 1,050 three-phonon q-points): 4.5 min on 16 vCPUs (Intel Xeon).", "Together these used 4.1 vCPU-hours."]}}